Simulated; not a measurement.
{"formula": "Gd2Pt", "space_group": "Pnma", "property": "plasma frequency and Fermi velocity", "method": {"name": "r²SCAN", "program": "The DFT code and BoltzTraP2 26.3.1", "known_error": "In our tests on 28 metals, its plasma frequencies missed the measured ones by 13% in the median and were mostly too high, most of all in the magnets Fe and FeSn, at 1.7 and 2.6 times the measured."}, "notes": ["BoltzTraP2 interpolated the bands from 812 irreducible k-points. The sums over the Fermi surface are at 300 K, without spin–orbit coupling. The plasma frequency is Drude's, unscreened. All electrons are taken to have one mean free path λ, which isn't calculated. Correlations that make electrons heavier are left out.", "These are the figures of the magnetic order that is given, and can change much with that order.", "The remaining notes are on the crystal's structure and ground state.", "r²SCAN can choose the wrong magnetic order in a metal."], "caution": "The crystal's structure or ground state is in some doubt; see the notes after the results.", "values": {"plasma_frequency_eV": 2.76, "rms_fermi_velocity_1e5_m_per_s": 2.93, "resistivity_times_mean_free_path_1e-16_ohm_m2": 21.3, "lowest_plasma_frequency_eV": 2.31, "highest_plasma_frequency_eV": 3.03, "resistivity_times_mean_free_path_along_best_axis_1e-16_ohm_m2": 17.1, "resistivity_times_mean_free_path_along_worst_axis_1e-16_ohm_m2": 29.3, "spin_polarisation_of_current_percent": 15}, "structure": {"cell": {"a": 7.17, "b": 4.851, "c": 8.87}, "sites": [["Gd", "4c", 0.0086, 0.25, 0.1671], ["Gd", "4c", 0.1453, 0.25, 0.5855], ["Pt", "4c", 0.2443, 0.25, 0.9079]], "relaxed_in": "r²SCAN", "starting_structure": "a measured one from the Crystallography Open Database"}, "ground_state": {"method": "r²SCAN", "program": "dft", "energy_above_hull_meV_per_atom": 10, "magnetic_order": "ferromagnetic", "kind_of_order_is_decided_in_this_method": false}, "notes_on_the_results": {"notes": ["The plasma frequency is 3.03 eV along b, 2.89 along a and 2.31 along c, with a root mean square of 2.76.", "The resistivity times λ is 17.1 × 10⁻¹⁶ Ω m² along b, 20.8 along a and 29.3 along c, with a harmonic mean of 21.3.", "The mean plasma frequency is 2.09 eV for the majority spin and 1.80 eV for the minority spin, which add in squares. In these sums the two spins have 0.37 and 0.51 states per eV and atom, with root-mean-square velocities of 3.42 and 2.50 × 10⁵ m/s. With one relaxation time, the current's spin polarisation is 15%, in favour of the majority spin.", "The remaining notes are on the crystal's structure and ground state.", "The magnetic order is undecided, since the lowest states are too close to rank with confidence."]}, "run_times": {"this_property": ["r²SCAN single point with band energies, 14 runs (12 atoms, 320 k-points, spin-polarised): from 49 s (bands at 54 k-points) to 2.2 min (bands at 160 k-points) on 16 vCPUs (AMD EPYC), summing to 17 min.", "BoltzTraP2, band interpolation and Boltzmann transport, 4 runs (12 atoms): from 4 s (19 bands, 126 irreducible k-points) to 7 s (20 bands, 812 irreducible k-points) on 4 vCPUs (Intel Xeon), summing to 20 s.", "Together these used 4.6 vCPU-hours."]}}